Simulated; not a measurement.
{"formula": "LiTaO3", "space_group": "P2_13", "property": "band gap under pressure", "method": {"name": "r²SCAN, from cells of slightly less and more volume with the shape and atoms relaxed, at 0 K", "program": "dft", "known_error": "In our tests of r²SCAN on nine mostly stiff crystals without moments, the gap's dE/d ln V was on average 1.0 eV from the measured one and its dE/dP 7 meV per GPa, though a soft crystal's error per GPa can be many times that."}, "notes": ["The slopes leave out spin–orbit coupling, which can change them.", "The remaining notes are on the crystal's structure and ground state.", "In a wide-gap oxide of Ti, V, Nb, Ta, Mo or W, the gap in r²SCAN is typically 0 to 15% below the measured edge of absorption, by our tests."], "values": {"gap_slope_with_pressure_meV_per_GPa": 18.5, "gap_slope_with_log_volume_eV": -2.38, "least_direct_gap_slope_with_log_volume_eV": -2.18, "hydrostatic_bulk_modulus_GPa": 129}, "measured": ["Measured on LiTaO3 (R3c): bulk modulus 125.9 GPa (single crystal, 298 K, constant E, Reuss value from measured single-crystal elastic constants).", "Measured on LiTaO3 (trigonal, R3c): bulk modulus 126.36 GPa (298 K, adiabatic, Hill average of single-crystal elastic constants)."], "structure": {"cell": {"a": 5.975}, "sites": [["Li", "4a", 0.3757, 0.3757, 0.3757], ["Ta", "4a", 0.084, 0.084, 0.084], ["O", "12b", 0.0061, 0.2781, 0.3512]], "relaxed_in": "r²SCAN", "starting_structure": "a calculated one from the Alexandria database"}, "ground_state": {"method": "r²SCAN", "program": "dft", "energy_above_hull_meV_per_atom": 48, "band_gap_eV": 4.11, "band_gap_with_spin_orbit_eV": 4.03, "magnetic_order": "none"}, "notes_on_the_results": {"notes": ["With 2% less and more volume (steps of 0.02 in ln V), and the shape and atoms relaxed, the pressure changes by +2.72 and −2.44 GPa, which is a bulk modulus of 129 GPa.", "The r²SCAN gap changes by +49 meV when squeezed and by −46 meV when stretched, so dE/d ln V is −2.38 eV and dE/dP is 18.5 meV per GPa.", "The least direct gap changes by +45 meV when squeezed and by −42 meV when stretched, so its dE/d ln V is −2.18 eV and its dE/dP is 16.9 meV per GPa.", "The remaining notes are on the crystal's structure and ground state.", "The crystal lies 48 meV per atom above another structure of this formula, a measured one (COD 2101846) in space group R3c."]}, "run_times": {"this_property": ["r²SCAN relaxation in a fixed cell, 3 runs (20 atoms, 250 k-points): from 7 s (1 step) to 19 s (6 steps) on 16 vCPUs (AMD EPYC), summing to 43 s.", "r²SCAN single point with band energies, 3 runs (20 atoms, 54 k-points, bands at 34 k-points): 14 to 15 s each on 4 vCPUs (AMD EPYC), summing to 43 s.", "Together these used 14 vCPU-minutes."]}}